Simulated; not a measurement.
{"formula": "Sn5As4P", "space_group": "I4/mmm", "property": "electric field gradients and quadrupole couplings", "method": {"name": "r²SCAN", "program": "dft", "known_error": "In our tests on 74 crystals, 83 quadrupole couplings of various elements lay typically 10% from the measured ones, and within 25% four times in five, though small ones can be far off."}, "notes": ["Spin–orbit coupling is left out, which can move the gradients at and beside Sn. In our tests it moved some heavy elements' by next to nothing, and Bi's in Bi₂Se₃ by over half."], "caution": "Some of these results are doubtful; see the notes after them.", "structure": {"cell": {"a": 4.042, "c": 28.532}, "sites": [["Sn", "2a", 0, 0, 0], ["Sn", "4e", 0, 0, 0.2005], ["Sn", "4e", 0, 0, 0.403], ["As", "4e", 0, 0, 0.0994], ["As", "4e", 0, 0, 0.3006], ["P", "2b", 0, 0, 0.5]], "relaxed_in": "r²SCAN", "starting_structure": "a calculated one from the Alexandria database"}, "values": {"sites": null}, "ground_state": {"method": "r²SCAN", "program": "dft", "energy_above_hull_meV_per_atom": 37, "magnetic_order": "none"}, "notes_on_the_results": {"notes": ["The gradients are for atoms at rest. Vzz is the tensor's principal value of largest size, in 10²¹ V/m², and η its asymmetry. C_Q is the size of eQVzz/h, for ⁷⁵As, which has spin 3/2 and Q = +311 mb (Stone, IAEA, INDC(NDS)-0833, 2021). A site's number counts its element's sites in the structure's order. None is given as a value, since a gradient at As didn't settle.", "The gradient at As1 didn't settle, since its Vzz of about +0.40 changes by 0.24 on a coarser mesh of k-points.", "The gradient at As2 didn't settle, since its Vzz of about −0.57 changes by 0.28 on a coarser mesh of k-points.", "Vzz at other sites: Sn1 −3.91, Sn2 +0.27, Sn3 +0.89, P +0.38. Vzz at Sn2 is unsure, since it changes much with the k-points.", "At another element's site that isn't called unsure, a coarser mesh of k-points may change the gradient by up to a quarter, or by 0.04 × 10²¹ V/m² where it is small."]}, "run_times": {"this_property": ["r²SCAN single point with electric field gradients, 2 runs (10 atoms): 10 s (1,024 k-points) and 12 s (1,600 k-points) on 16 vCPUs (AMD EPYC)."]}}